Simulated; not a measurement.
{"formula": "Sr3LaTa3O12", "space_group": "R3m", "property": "large polarons", "method": {"name": "r²SCAN, by Fröhlich's model and Feynman's solution of it, from the band masses, the Born charges and the vibrations at Γ", "program": "dft", "known_error": "In our tests on six simple semiconductors and halides, the electrons' coupling lay within 20% of the value that follows from measurements in five (listed by Devreese, arXiv:cond-mat/0004497) and was half of it in CuCl (whose measured phonon we took from memory), and holes, edges of d or f bands and compounds of Pb, Bi or Po weren't tested."}, "notes": ["Spin–orbit coupling is left out. Where an edge is made of the levels of Ta, other than s levels, it can change that carrier's mass severalfold, and the other values change with the mass.", "Masses are in electron masses, at the polar phonons' energy from each band edge, and α is the Fröhlich coupling. The model leaves out short-range forces, which can trap a carrier whatever its α.", "Here k is in the reciprocal vectors of the cell that is given.", "The remaining notes are on the crystal's structure and ground state.", "In a wide-gap oxide of Ti, V, Nb, Ta, Mo or W, the gap in r²SCAN is typically 0 to 15% below the measured edge of absorption, by our tests.", "With spin–orbit coupling a gap in r²SCAN is usually too narrow, so it needn't be nearer the real one than the gap without."], "caution": "Some of these results are doubtful; see the notes after them.", "values": {"electron_frohlich_coupling": null, "electron_polaron_binding_meV": null, "electron_polaron_mass_m_e": null, "hole_frohlich_coupling": null, "hole_polaron_binding_meV": null, "hole_polaron_mass_m_e": null, "mean_longitudinal_polar_phonon_meV": null}, "structure": {"cell": {"a": 5.638, "c": 27.169}, "sites": [["Sr", "3a", 0, 0, 0], ["Sr", "3a", 0, 0, 0.1495], ["Sr", "3a", 0, 0, 0.5722], ["La", "3a", 0, 0, 0.4277], ["Ta", "3a", 0, 0, 0.2852], ["Ta", "3a", 0, 0, 0.7091], ["Ta", "3a", 0, 0, 0.8616], ["O", "9b", 0.1628, 0.8372, 0.4951], ["O", "9b", 0.1663, 0.8337, 0.9103], ["O", "9b", 0.1666, 0.8334, 0.3261], ["O", "9b", 0.1693, 0.8307, 0.7418]], "relaxed_in": "r²SCAN", "starting_structure": "a calculated one from the Materials Project"}, "ground_state": {"method": "r²SCAN", "program": "dft", "energy_above_hull_meV_per_atom": 33, "magnetic_order": "none"}, "notes_on_the_results": {"notes": ["A vibration at Γ is imaginary, at 168i cm⁻¹, so the crystal would distort. That vibration's kinetic energy is 100% O.", "ε∞ is 4.55. What follows is for the undistorted crystal, and leaves out any vibration that stays imaginary with the long wave's own field. By the others, 1/ε∞ − 1/ε₀, as a mean over directions, is 0.217. The longitudinal polar modes that screen most lie between 19 and 97 meV. One mean stands for them only roughly. Of all this, only ε∞ counts as a value.", "Electrons, at Γ: the conductivity mass is 1.5, and α uses ⟨√m⟩² = 1.7, over 3 bands. Summed over the polar modes, α is 4.82, and with a mean phonon of 53 meV the length √(ħ/2mω) is 6.5 Å. The polaron is bound by 277 meV, and its mass is 7.9. With the band's anisotropy, the coupling is taken to add to the polaron's mass as α = 5.64 would in a round band. The bands' mixing, which is left out, would make the polaron heavier. By direction and band, the masses run from about 0.41 to 11 or more, so one mass stands for them only roughly. The polaron's mass is unsure, since at so strong a coupling it rises steeply with any error in α, and the carrier may trap itself. None of these numbers for the electrons counts as a value, since the crystal would distort.", "Holes, at Γ: the conductivity mass is 1.5, and α uses ⟨√m⟩² = 1.6. Summed over the polar modes, α is 4.67, and with a mean phonon of 54 meV the length √(ħ/2mω) is 6.7 Å. The polaron is bound by 269 meV, and its mass is 5.4. None of these numbers for the holes counts as a value, since the crystal would distort, and since in r²SCAN another valley at a point near k = (0.16, 0, 1.22), or a flat stretch of the band, lies within 0.05 eV of their edge, and the model leaves that out."]}, "run_times": {"this_property": ["r²SCAN DFPT Γ-point phonons, permittivity and Born charges with their ground state (19 atoms, 32 k-points, further k-points of its own for the field's response): 2.3 min on 4 vCPUs (Intel Xeon Platinum 8488C).", "r²SCAN single point with band energies (19 atoms, 32 k-points, bands at 56 k-points): 14 s on 16 vCPUs (Intel Xeon).", "r²SCAN single point with band energies, 2 runs (19 atoms, 32 k-points): 12 s (bands at 19 k-points) and 20 s (bands at 12 k-points) on 4 vCPUs.", "Together these used 15 vCPU-minutes."]}}